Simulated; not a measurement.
{"subject": "Diffusion of Ag in place of Ni, with one Ni vacancy, along the (110) twin boundary of NiSi (MnP type)", "series": ["Vacancies, alone or with a guest, diffusing along the (110) twin boundary of NiSi (MnP type), in which the moving element changes", "Diffusion of Ag in place of Ni, with one Ni vacancy, along grain boundaries of NiSi (MnP type), in which the boundary changes"], "method": "Plane-wave PAW r²SCAN, at a cutoff of 480 eV, with no spin–orbit coupling, zero-point energy, tunnelling or entropy. The periodic cell has 144 sites and one defect, 8.3 Å from its images. Its size is fixed, as are the atoms at its second boundary, 12.5 Å away. The perfect crystal's cell has 96 sites, and meshes that are about as dense. A learned potential proposed the defect's forms and the hops between them, some of several atoms at once, within about 4.5 Å of the boundary. An optimiser of ours then relaxed on r²SCAN's forces the forms that might be lowest, and the forms and saddles of the lowest routes, aiming at 0.03 eV/Å, on 6 k-points and with a Gaussian smearing of 0.25 eV. Those runs had no spin. It passed by those of the host's hops that the potential, corrected by the case's DFT results, put about 0.3 eV or more under their route's top. For some lesser hop it found only a path that stays under the route's top, and no saddle. Hops in which atoms pass from site to site in a ring round the cell, or that take an antisite about half its width from the rest of the defect, were left out. Each relaxed hop was traced from end to end, in steps that move no atom by more than about 1 Å, so a short one may have no points but its ends and its top. No frequencies were calculated. Each energy is a single point on 36 k-points, with a search for lower electronic states, extrapolated from a smearing of 0.15 eV. There the program solves a few k-points and interpolates to the rest, and the search's trials take a coarser mesh. The other methods are such single points on r²SCAN's deciding structures, on 36 k-points, scaled to their own volume of NiSi: PBEsol (360 eV, lengths × 0.9978) and RPBE (360 eV, lengths × 1.0162). Lengths, charges and moments are r²SCAN's. A route is a chain of hops that carries Ag on without end, at least partly along the named direction, and its migration barrier is its highest point over that defect's lowest form. A guest and its vacancy or extra atom travel together, within about half the cell's width, so routes on which they part are left out. Of the host's atoms only Ni was sent from site to site, so forms and routes with antisites weren't sought, though any that turned up count. They could raise or lower the barrier. Each migration barrier counts from the lowest state in its own cell, so where the boundary binds the mover it can have a higher one than the crystal and still carry more.", "known_errors": "In random cases without a gap, a second search, twice as hard and on another potential, changed the easiest direction's value by 0.03 eV on average (2% of the mean value), and by over 0.1 eV in 4 of 32, and the other direction's by 0.02 eV on average (1% of the mean value), and by over 0.1 eV in 3 of 32. In tests, mostly of metals' grain boundaries, a new search in a cell of about twice the area changed the easiest direction's value by 0.15 eV on average (8% of the mean value), and by over 0.1 eV in 7 of 12, and the other direction's by 0.13 eV on average (6% of the mean value), and by over 0.1 eV in 3 of 11. One ordered boundary or interface at 0 K isn't a real one, which is more disordered and has many routes. ", "lab_check": "Too few measurements could be compared to pass or fail our migration barriers in conducting compounds. The mean error of r²SCAN was 1.56 eV for 3 loosely measured activation energies of guests in films of TiN (205% of their size, with all of ours too high). Such measurements disagree widely, and a film may have open gaps between its grains.", "clean_boundary": {"method": "r²SCAN", "crystal": "MnP type", "disorientation_deg": 66.63, "energy_J_m2": 0.647, "excess_volume_A": -0.05, "work_of_separation_J_m2": 3.24, "roomiest_hole_radius_A": 1.94, "roomiest_hole_radius_in_the_bulk_A": 1.93, "repeat_in_coincidence_cells": 1, "found_by": "A search of 999 trials on interatomic potentials, ranked by the learned PET-MAD, varied the grains' slide, the boundary's number of atoms and its repeat, at the crystal's composition. r²SCAN relaxed the lowest candidates, and this is the lowest of those that ended soundly, or the simplest that ties with it."}, "doubts": ["Some of these results are doubtful; see the notes after them."], "in_the_perfect_crystal": [{"defect": "Ag in place of Ni, with one Ni vacancy", "searched": {"PET-MAD": {"starts": 44, "forms": 32, "paths": 129}, "r²SCAN": {"forms": 14, "paths": 5, "further_tops_looked_at": 9}}, "forms": [{"form": "A", "Ag": {"neighbours_A": {"Si": [2.42, 2.48, 2.49, 2.55, 2.58, 2.59], "Ni": [2.64, 2.67, 2.68, 2.79]}, "next_atom_beyond_those_A": 3.17, "Voronoi_volume_A3": 13.6, "from_the_nearest_Ni_site_A": 0.11, "Bader_charge_e": -0.4}, "emptiest_Ni_site_before_it_was_emptied": {"neighbours_A": {"Si": [2.26, 2.31, 2.31, 2.36, 2.39, 2.39], "Ni": [2.64, 2.64, 2.69, 2.69]}, "next_atom_beyond_those_A": 3.34, "Voronoi_volume_A3": 11.5}, "nearest_atom_to_that_site_now_A": 1.83, "Ag_to_that_A": 4.11, "over_the_lowest_form_eV": {"r²SCAN": 0.0}}, {"form": "B", "Ag": {"neighbours_A": {"Si": [2.4, 2.48, 2.51, 2.51, 2.53, 2.61], "Ni": [2.66, 2.66, 2.7, 2.73]}, "next_atom_beyond_those_A": 3.26, "Voronoi_volume_A3": 13.4, "from_the_nearest_Ni_site_A": 0.04, "Bader_charge_e": -0.4}, "emptiest_Ni_site_before_it_was_emptied": {"neighbours_A": {"Si": [2.26, 2.31, 2.31, 2.36, 2.39, 2.39], "Ni": [2.64, 2.64, 2.69, 2.69]}, "next_atom_beyond_those_A": 3.34, "Voronoi_volume_A3": 11.5}, "nearest_atom_to_that_site_now_A": 2.05, "Ag_to_that_A": 3.85, "over_the_lowest_form_eV": {"r²SCAN": 0.06}}, {"form": "C", "Ag": {"neighbours_A": {"Si": [2.46, 2.47, 2.49, 2.53, 2.54, 2.62], "Ni": [2.65, 2.67, 2.69, 2.72]}, "next_atom_beyond_those_A": 3.31, "Voronoi_volume_A3": 13.5, "from_the_nearest_Ni_site_A": 0.11, "Bader_charge_e": -0.42}, "emptiest_Ni_site_before_it_was_emptied": {"neighbours_A": {"Si": [2.26, 2.31, 2.31, 2.36, 2.39, 2.39], "Ni": [2.64, 2.64, 2.69, 2.69]}, "next_atom_beyond_those_A": 3.34, "Voronoi_volume_A3": 11.5}, "nearest_atom_to_that_site_now_A": 1.89, "Ag_to_that_A": 4.08, "over_the_lowest_form_eV": {"r²SCAN": 0.08}}, {"form": "D", "Ag": {"neighbours_A": {"Si": [2.42, 2.45, 2.48, 2.51, 2.54, 2.59], "Ni": [2.66, 2.67, 2.68]}, "next_atom_beyond_those_A": 3.27, "Voronoi_volume_A3": 13.9, "from_the_nearest_Ni_site_A": 0.09, "Bader_charge_e": -0.46}, "emptiest_Ni_site_before_it_was_emptied": {"neighbours_A": {"Si": [2.26, 2.31, 2.31, 2.36, 2.39, 2.39], "Ni": [2.64, 2.64, 2.69, 2.69]}, "next_atom_beyond_those_A": 3.34, "Voronoi_volume_A3": 11.5}, "nearest_atom_to_that_site_now_A": 2.19, "Ag_to_that_A": 2.6, "over_the_lowest_form_eV": {"r²SCAN": 0.12}}, {"form": "E", "Ag": {"neighbours_A": {"Si": [2.44, 2.49, 2.49, 2.54, 2.55, 2.72], "Ni": [2.72, 2.75, 2.93]}, "next_atom_beyond_those_A": 3.09, "Voronoi_volume_A3": 15.1, "from_the_nearest_Ni_site_A": 0.28, "Bader_charge_e": -0.34}, "emptiest_Ni_site_before_it_was_emptied": {"neighbours_A": {"Si": [2.26, 2.31, 2.31, 2.36, 2.39, 2.39], "Ni": [2.64, 2.64, 2.69, 2.69]}, "next_atom_beyond_those_A": 3.34, "Voronoi_volume_A3": 11.5}, "nearest_atom_to_that_site_now_A": 2.1, "Ag_to_that_A": 2.48, "host_atoms_well_off_their_sites": 1, "over_the_lowest_form_eV": {"r²SCAN": 2.14}}], "main_hops": [{"hop": 1, "between_forms": ["D", "D"], "atoms_that_move_A": [["Ag", 2.5]], "Ag_at_the_top": {"neighbours_A": {"Si": [2.32, 2.32]}, "next_atom_beyond_those_A": 2.61, "Voronoi_volume_A3": 15.6, "Bader_charge_e": -0.27}, "top_over_its_two_ends_eV": {"r²SCAN": [1.12, 1.12]}, "top_over_the_lowest_form_eV": {"r²SCAN": 1.24}}, {"hop": 2, "between_forms": ["D", "E"], "atoms_that_move_A": [["Ni", 2.04]], "Ni_at_the_top": {"neighbours_A": {"Si": [2.07, 2.15, 2.16]}, "next_atom_beyond_those_A": 2.45, "Voronoi_volume_A3": 12.8, "Bader_charge_e": -0.82}, "top_over_its_two_ends_eV": {"r²SCAN": [2.45, 0.43]}, "top_over_the_lowest_form_eV": {"r²SCAN": 2.57}}], "lowest_route_in_any_direction": {"hops_in_a_repeat": 6, "repeat_A": 3.35, "highest_hop": 2, "migration_barrier_eV": {"r²SCAN": 2.57, "PBEsol": 2.59, "RPBE": 2.29}}}], "at_the_boundary": [{"defect": "Ag in place of Ni, with one Ni vacancy", "searched": {"PET-MAD": {"starts": 148, "forms": 153, "paths": 747}, "r²SCAN": {"forms": 44, "paths": 39, "further_tops_looked_at": 39}}, "forms": [{"form": "A", "Ag": {"height_A": 1.18, "neighbours_A": {"Si": [2.42, 2.43, 2.53, 2.74, 2.79, 2.93, 3.06], "Ni": [2.6, 2.68, 2.71, 2.72, 2.95]}, "next_atom_beyond_those_A": 3.5, "Voronoi_volume_A3": 14.2, "from_the_nearest_Ni_site_A": 0.22, "Bader_charge_e": -0.26}, "emptiest_Ni_site_before_it_was_emptied": {"height_A": 1.3, "neighbours_A": {"Si": [2.31, 2.31, 2.33, 2.34, 2.43, 2.64], "Ni": [2.6, 2.65, 2.67, 2.76, 2.77]}, "next_atom_beyond_those_A": 3.21, "Voronoi_volume_A3": 11.8}, "nearest_atom_to_that_site_now_A": 1.3, "Ag_to_that_A": 4.13, "host_atoms_well_off_their_sites": 1, "over_the_lowest_form_eV": {"r²SCAN": 0.0}}, {"form": "B", "Ag": {"height_A": 1.32, "neighbours_A": {"Si": [2.48, 2.48, 2.53, 2.55, 2.68, 2.75], "Ni": [2.65, 2.66, 2.7, 2.72, 2.73]}, "next_atom_beyond_those_A": 3.25, "Voronoi_volume_A3": 13.5, "from_the_nearest_Ni_site_A": 0.05, "Bader_charge_e": -0.32}, "emptiest_Ni_site_before_it_was_emptied": {"height_A": 1.3, "neighbours_A": {"Si": [2.31, 2.31, 2.33, 2.34, 2.43, 2.64], "Ni": [2.6, 2.65, 2.67, 2.76, 2.77]}, "next_atom_beyond_those_A": 3.21, "Voronoi_volume_A3": 11.8}, "nearest_atom_to_that_site_now_A": 1.97, "Ag_to_that_A": 4.1, "over_the_lowest_form_eV": {"r²SCAN": 0.25}}, {"form": "C", "Ag": {"height_A": 1.24, "neighbours_A": {"Si": [2.41, 2.49, 2.51, 2.58, 2.59, 2.68], "Ni": [2.67, 2.69, 2.7, 2.72]}, "next_atom_beyond_those_A": 3.14, "Voronoi_volume_A3": 13.8, "from_the_nearest_Ni_site_A": 0.19, "Bader_charge_e": -0.35}, "emptiest_Ni_site_before_it_was_emptied": {"height_A": 0.01, "neighbours_A": {"Si": [2.28, 2.29, 2.3, 2.33, 2.35, 2.4], "Ni": [2.6, 2.62, 2.66, 2.77]}, "next_atom_beyond_those_A": 3.25, "Voronoi_volume_A3": 11.2}, "nearest_atom_to_that_site_now_A": 2.15, "Ag_to_that_A": 2.44, "over_the_lowest_form_eV": {"r²SCAN": 0.92}}, {"form": "D", "Ag": {"height_A": 1.2, "neighbours_A": {"Si": [2.51, 2.57, 2.63, 2.66, 2.71, 2.74], "Ni": [2.62, 2.72, 2.94, 2.97]}, "next_atom_beyond_those_A": 3.3, "Voronoi_volume_A3": 15.9, "from_the_nearest_Ni_site_A": 1.64, "Bader_charge_e": -0.08}, "antisites": ["Si on Ni, 2.8 Å from the empty site"], "atoms_between_sites": ["Ag", "Ni"], "element_of_the_empty_site": "Ni", "emptiest_Ni_site_before_it_was_emptied": {"height_A": 1.3, "neighbours_A": {"Si": [2.31, 2.31, 2.33, 2.34, 2.43, 2.64], "Ni": [2.6, 2.65, 2.67, 2.76, 2.77]}, "next_atom_beyond_those_A": 3.21, "Voronoi_volume_A3": 11.8}, "nearest_atom_to_that_site_now_A": 0.25, "Ag_to_that_A": 2.88, "host_atoms_well_off_their_sites": 2, "over_the_lowest_form_eV": {"r²SCAN": 1.3}}], "main_hops": [{"hop": 1, "between_forms": ["A", "D"], "atoms_that_move_A": [["Ni", 2.21], ["Ag", 1.48], ["Si", 1.08]], "Ag_at_the_top": {"height_A": 0.85, "neighbours_A": {"Si": [2.45, 2.49, 2.67, 2.79, 2.83, 2.86, 3.21], "Ni": [2.53, 2.7, 2.78, 2.9, 3.02]}, "next_atom_beyond_those_A": 3.61, "Voronoi_volume_A3": 15.6, "Bader_charge_e": -0.06}, "top_over_its_two_ends_eV": {"r²SCAN": [2.12, 0.82]}, "top_over_the_lowest_form_eV": {"r²SCAN": 2.12}}, {"hop": 2, "between_forms": ["one that isn't listed", "C"], "atoms_that_move_A": [["Ni", 2.72]], "Ni_at_the_top": {"height_A": 1.25, "neighbours_A": {"Si": [2.17, 2.2, 2.24, 2.5], "Ni": [2.42, 2.73], "Ag": [2.65]}, "next_atom_beyond_those_A": 3.06, "Voronoi_volume_A3": 13.5, "Bader_charge_e": -0.45}, "top_over_the_lowest_form_eV": {"r²SCAN": 2.18}}, {"hop": 3, "between_forms": ["B", "C"], "atoms_that_move_A": [["Ni", 2.84]], "Ni_at_the_top": {"height_A": 0.47, "neighbours_A": {"Si": [2.19, 2.22, 2.29, 2.52, 2.62], "Ni": [2.39]}, "next_atom_beyond_those_A": 2.86, "Voronoi_volume_A3": 13.3, "Bader_charge_e": -0.52}, "top_over_its_two_ends_eV": {"r²SCAN": [1.96, 1.29]}, "top_over_the_lowest_form_eV": {"r²SCAN": 2.21}}], "lowest_route_along_[001]": {"hops_in_a_repeat": 26, "repeat_A": {"[001]": 5.57, "[1-10]": 6.11}, "highest_hop": 3, "migration_barrier_eV": {"r²SCAN": 2.21, "PBEsol": 2.16, "RPBE": 1.94}}, "lowest_route_along_[1-10]": {"hops_in_a_repeat": 26, "repeat_A": {"[001]": 5.57, "[1-10]": 6.11}, "highest_hop": 3, "migration_barrier_eV": {"r²SCAN": 2.21, "PBEsol": 2.16, "RPBE": 1.94}}}], "result": {"in the perfect crystal": {"migration_barrier_eV": {"r²SCAN": 2.57, "PBEsol": 2.59, "RPBE": 2.29}}, "along [001]": {"migration_barrier_eV": {"r²SCAN": 2.21, "PBEsol": 2.16, "RPBE": 1.94}}, "along [1-10]": {"migration_barrier_eV": {"r²SCAN": 2.21, "PBEsol": 2.16, "RPBE": 1.94}}, "segregation_energy_eV_negative_if_bound": {"r²SCAN": -0.89, "PBEsol": -0.78, "RPBE": -0.82}, "easiest_top_over_the_lowest_state_in_the_perfect_crystal_eV": {"r²SCAN": 1.31, "PBEsol": 1.37, "RPBE": 1.12}, "easiest_direction_less_the_perfect_crystal_eV": {"r²SCAN": -0.36, "PBEsol": -0.43, "RPBE": -0.35}, "agreement": "The methods agree on the sign. In r²SCAN, PBEsol and RPBE the migration barrier is lower along the boundary. They span 0.08 eV, or 19% of the largest.", "with_the_segregation_energy_counted": {"about": "That difference plus the segregation energy is the change in the activation energy of the flux that this defect carries, while it's dilute and in equilibrium with the perfect crystal. A strongly bound one soon fills its sites, and then gains less. Another defect may carry more.", "easiest_direction_less_the_perfect_crystal_eV": {"r²SCAN": -1.25, "PBEsol": -1.22, "RPBE": -1.18}, "agreement": "The methods agree on the sign. In r²SCAN, PBEsol and RPBE that flux has a lower activation energy along the boundary. They span 0.07 eV, or 6% of the largest."}, "log10_rates": {"about": "The common logarithm of (kT/h) exp(−E/kT), per second, with that migration barrier as E. The prefactor is assumed, and entropies and correlation are left out, so it may be off by a few powers of ten. It's for a defect that is already there.", "at_100_C": {"easiest direction": {"r²SCAN": -17.0, "PBEsol": -16.3, "RPBE": -13.3, "spread": 3.7}, "perfect crystal": {"r²SCAN": -21.8, "PBEsol": -22.1, "RPBE": -18.0, "spread": 4.1}}, "at_400_C": {"easiest direction": {"r²SCAN": -3.4, "PBEsol": -3.0, "RPBE": -1.4, "spread": 2.0}, "perfect crystal": {"r²SCAN": -6.1, "PBEsol": -6.2, "RPBE": -4.0, "spread": 2.2}}}}, "structures": {"of": "Ag in place of Ni, with one Ni vacancy, at the boundary, relaxed in r²SCAN", "cell_A": [[5.5689, 6.1081, 0.0], [-5.5689, 6.1081, 0.0], [0.0, 0.0, 25.0817]], "boundary_at_z_A": 12.54, "symbols": "Si Si Si Si Si Si Si Si Si Si Si Si Ni Ni Ni Ni Ni Ni Ni Ni Ni Ni Ni Ni Si Si Si Si Si Si Si Si Si Si Si Si Si Si Si Si Si Si Si Si Si Si Si Si Si Si Si Si Si Si Si Si Si Si Si Si Si Si Si Si Si Si Si Si Si Si Si Si Si Si Si Si Si Si Si Si Si Si Si Si Ni Ni Ni Ni Ni Ni Ni Ni Ni Ni Ni Ni Ni Ni Ni Ni Ni Ni Ni Ni Ni Ni Ni Ni Ni Ni Ni Ni Ni Ni Ni Ni Ni Ni Ni Ni Ni Ni Ni Ni Ni Ni Ni Ni Ni Ni Ni Ni Ni Ni Ni Ni Ni Ni Ni Ni Ni Ni Ag", "lowest_form_A": [[4.61, 3.31, 0.41], [3.81, 0.9, 0.97], [0.95, 5.47, 1.93], [3.74, 2.42, 23.15], [1.02, 3.96, 24.11], [1.82, 0.26, 24.67], [4.61, 9.42, 0.41], [3.81, 7.01, 0.97], [0.95, 11.58, 1.93], [3.74, 8.52, 23.15], [1.02, 10.06, 24.11], [1.82, 6.37, 24.67], [5.26, 5.53, 0.01], [3.11, 4.83, 1.3], [0.39, 1.62, 1.34], [3.17, 4.68, 23.75], [0.33, 1.78, 23.78], [2.47, 2.48, 25.08], [5.26, 11.64, 0.01], [3.11, 10.94, 1.3], [0.39, 7.73, 1.34], [3.17, 10.78, 23.75], [0.33, 7.89, 23.78], [2.47, 8.59, 25.08], [1.89, 3.08, 2.24], [4.67, 1.54, 3.27], [3.72, 5.17, 3.62], [0.96, 3.67, 4.63], [1.86, 1.24, 5.08], [4.64, 5.81, 6.05], [3.69, 3.37, 6.46], [0.95, 1.84, 7.41], [1.9, 5.5, 7.87], [4.63, 4.02, 8.91], [3.8, 1.55, 9.21], [0.91, 6.13, 10.34], [1.65, 3.8, 10.59], [4.69, 2.24, 11.6], [3.76, 5.92, 12.15], [0.95, 2.82, 13.14], [1.77, 5.26, 13.54], [4.57, 0.7, 14.45], [3.67, 3.1, 14.79], [0.91, 4.63, 15.85], [1.82, 0.96, 16.28], [4.61, 2.47, 17.22], [3.7, 4.9, 17.66], [0.91, 0.33, 18.65], [1.84, 2.77, 19.03], [4.63, 4.3, 20.0], [3.72, 0.62, 20.45], [0.93, 2.12, 21.46], [1.87, 4.6, 21.82], [4.67, 0.03, 22.85], [1.89, 9.19, 2.24], [4.67, 7.64, 3.26], [3.73, 11.28, 3.62], [0.94, 9.78, 4.65], [1.86, 7.35, 5.09], [4.66, 11.91, 6.06], [3.72, 9.48, 6.44], [0.95, 7.94, 7.43], [1.83, 11.62, 7.83], [4.64, 10.1, 8.8], [3.7, 7.65, 9.27], [0.81, 12.15, 10.23], [1.88, 9.86, 10.63], [4.69, 8.38, 11.55], [4.42, 11.35, 11.66], [1.01, 8.97, 13.02], [1.87, 11.38, 13.46], [4.64, 6.79, 14.51], [3.68, 9.17, 14.82], [0.9, 10.74, 15.81], [1.84, 7.1, 16.2], [4.59, 8.59, 17.25], [3.7, 11.03, 17.64], [0.91, 6.44, 18.63], [1.84, 8.88, 19.02], [4.63, 10.41, 20.0], [3.72, 6.73, 20.45], [0.93, 8.23, 21.45], [1.87, 10.7, 21.82], [4.67, 6.14, 22.85], [5.22, 3.76, 2.73], [2.46, 0.79, 2.86], [0.35, 5.93, 4.16], [3.14, 2.94, 4.19], [5.23, 1.97, 5.53], [2.45, 5.1, 5.56], [0.37, 4.1, 6.91], [3.15, 1.09, 7.0], [5.29, 0.1, 8.33], [2.45, 3.24, 8.4], [0.31, 2.28, 9.61], [3.15, 5.42, 9.84], [5.24, 4.38, 11.25], [3.04, 3.69, 12.48], [0.31, 0.57, 12.6], [2.38, 1.36, 14.07], [5.2, 4.53, 13.89], [0.32, 2.4, 15.39], [3.11, 5.36, 15.43], [5.21, 0.23, 16.71], [2.43, 3.2, 16.77], [0.33, 4.17, 18.1], [3.12, 1.06, 18.17], [5.22, 2.05, 19.52], [2.43, 5.04, 19.56], [0.34, 6.01, 20.89], [3.12, 2.88, 20.93], [5.24, 3.85, 22.22], [2.43, 0.71, 22.36], [5.22, 9.87, 2.72], [2.46, 6.9, 2.86], [0.35, 12.03, 4.15], [3.13, 9.05, 4.19], [5.24, 8.08, 5.51], [2.45, 11.2, 5.55], [0.32, 10.19, 6.95], [3.14, 7.22, 6.99], [5.22, 6.25, 8.29], [2.45, 9.37, 8.37], [0.39, 8.41, 9.65], [3.16, 11.53, 9.69], [2.47, 7.6, 11.21], [3.14, 9.71, 12.56], [0.32, 6.73, 12.6], [2.47, 7.42, 13.9], [5.17, 10.65, 13.91], [0.33, 8.5, 15.3], [3.11, 11.47, 15.41], [5.21, 6.32, 16.74], [2.42, 9.32, 16.76], [0.33, 10.28, 18.09], [3.1, 7.16, 18.16], [5.22, 8.16, 19.53], [2.43, 11.14, 19.56], [0.34, 12.11, 20.9], [3.12, 8.98, 20.92], [5.24, 9.96, 22.22], [2.43, 6.82, 22.36], [2.48, 1.3, 11.36]], "top_of_the_easiest_route_A": [[4.61, 3.31, 0.41], [3.81, 0.9, 0.97], [0.95, 5.47, 1.93], [3.74, 2.42, 23.15], [1.02, 3.96, 24.11], [1.82, 0.26, 24.67], [4.61, 9.42, 0.41], [3.81, 7.01, 0.97], [0.95, 11.58, 1.93], [3.74, 8.52, 23.15], [1.02, 10.06, 24.11], [1.82, 6.37, 24.67], [5.26, 5.53, 0.01], [3.11, 4.83, 1.3], [0.39, 1.62, 1.34], [3.17, 4.68, 23.75], [0.33, 1.78, 23.78], [2.47, 2.48, 25.08], [5.26, 11.64, 0.01], [3.11, 10.94, 1.3], [0.39, 7.73, 1.34], [3.17, 10.78, 23.75], [0.33, 7.89, 23.78], [2.47, 8.59, 25.08], [1.88, 3.1, 2.23], [4.64, 1.58, 3.26], [3.73, 5.22, 3.6], [0.94, 3.74, 4.62], [1.83, 1.32, 5.07], [4.61, 5.92, 6.02], [3.72, 3.51, 6.43], [0.96, 2.01, 7.43], [1.8, 5.66, 7.78], [4.64, 4.22, 8.76], [3.81, 1.75, 9.15], [0.88, 6.35, 10.24], [1.87, 4.03, 10.6], [4.92, 2.7, 11.64], [3.31, 5.97, 11.98], [0.93, 2.66, 13.13], [1.65, 5.11, 13.56], [4.65, 0.58, 14.49], [3.66, 2.89, 14.83], [0.89, 4.43, 15.84], [1.86, 0.81, 16.19], [4.62, 2.35, 17.24], [3.7, 4.79, 17.62], [0.9, 0.22, 18.61], [1.86, 2.67, 19.03], [4.64, 4.23, 20.0], [3.72, 0.55, 20.44], [0.92, 2.08, 21.45], [1.89, 4.56, 21.81], [4.68, 0.02, 22.85], [1.88, 9.2, 2.23], [4.65, 7.69, 3.27], [3.73, 11.33, 3.61], [0.96, 9.85, 4.61], [1.84, 7.43, 5.08], [4.62, 12.03, 6.04], [3.7, 9.6, 6.46], [0.96, 8.12, 7.41], [1.84, 11.79, 7.84], [4.6, 10.32, 8.87], [3.74, 7.91, 9.21], [0.78, 12.44, 10.18], [1.6, 10.15, 10.8], [4.74, 8.3, 11.6], [3.81, 11.98, 12.26], [1.12, 8.83, 13.19], [1.68, 11.3, 13.46], [4.7, 6.53, 14.27], [3.69, 9.0, 14.78], [0.96, 10.57, 15.86], [1.9, 6.91, 16.21], [4.65, 8.44, 17.2], [3.71, 10.9, 17.63], [0.92, 6.34, 18.63], [1.87, 8.78, 19.02], [4.64, 10.34, 20.0], [3.72, 6.66, 20.44], [0.93, 8.18, 21.46], [1.89, 10.67, 21.81], [4.68, 6.12, 22.85], [5.21, 3.78, 2.72], [2.44, 0.82, 2.86], [0.34, 5.99, 4.14], [3.12, 3.0, 4.19], [5.22, 2.07, 5.5], [2.43, 5.18, 5.51], [0.33, 4.22, 6.91], [3.14, 1.25, 6.95], [5.23, 0.3, 8.28], [2.46, 3.44, 8.36], [0.36, 2.52, 9.64], [3.12, 5.69, 9.62], [3.1, 3.73, 12.59], [-0.11, -0.54, 12.07], [2.48, 1.16, 13.93], [5.22, 4.27, 14.06], [0.32, 2.16, 15.27], [3.11, 5.17, 15.37], [5.24, 0.08, 16.71], [2.43, 3.05, 16.77], [0.34, 4.07, 18.1], [3.11, 0.93, 18.14], [5.24, 1.96, 19.52], [2.45, 4.95, 19.55], [0.34, 5.95, 20.89], [3.13, 2.82, 20.92], [5.25, 3.82, 22.22], [2.44, 0.69, 22.36], [5.21, 9.9, 2.72], [2.44, 6.93, 2.86], [0.34, 12.1, 4.15], [3.13, 9.11, 4.19], [5.22, 8.18, 5.53], [2.44, 11.3, 5.53], [0.36, 10.36, 6.85], [3.13, 7.34, 6.97], [5.21, 6.43, 8.25], [2.42, 9.58, 8.37], [0.36, 8.65, 9.6], [3.09, 11.73, 9.78], [2.42, 7.81, 11.09], [5.24, 10.66, 11.11], [3.13, 9.77, 12.52], [0.37, 6.73, 12.54], [2.5, 7.24, 13.88], [5.13, 10.53, 13.92], [0.38, 8.32, 15.38], [3.12, 11.3, 15.38], [5.22, 6.17, 16.68], [2.47, 9.16, 16.76], [0.34, 10.17, 18.1], [3.13, 7.04, 18.15], [5.23, 8.07, 19.5], [2.44, 11.06, 19.55], [0.34, 12.06, 20.89], [3.13, 8.93, 20.92], [5.25, 9.94, 22.22], [2.44, 6.8, 22.36], [2.51, 1.63, 11.24]]}, "notes_on_the_results": {"doubts": ["For Ag in place of Ni, with one Ni vacancy, at the boundary: in this narrow cell it can travel through its periodic image, by a closed row of displaced atoms or by leaving a part of itself behind, which is no lone defect's route. Such forms, and the hops whose proposed paths do so, were set aside. ", "For Ag in place of Ni, with one Ni vacancy, at the boundary: its route along [001] passes a form with an atom on another element's site, and such routes weren't sought systematically.", "For Ag in place of Ni, with one Ni vacancy, at the boundary: its route along [1-10] passes a form with an atom on another element's site, and such routes weren't sought systematically."]}, "run_times": ["search for forms and paths on the learned potential PET-MAD, 3 runs (143 atoms): 47 to 2,444 s each on 16 vCPUs (AMD EPYC, AMD EPYC 9755, Intel Xeon).", "r²SCAN relaxations of forms, paths and saddles in the DFT code, 31 runs (143 atoms): 15 to 303 s each on one H100.", "force constants on the learned potential PET-MAD, from which DFT's optimiser starts, 23 runs (143 atoms): 43 to 289 s each on 8 vCPUs (AMD EPYC, AMD EPYC 9755, Intel Xeon).", "search for forms and paths on the learned potential PET-MAD, 25 runs (95 to 143 atoms): 3 to 1,514 s each on 8 vCPUs (AMD EPYC, AMD EPYC 9755, Intel Xeon).", "r²SCAN single point, with a search for lower electronic states, in the DFT code, 7 runs (143 atoms): 38 to 52 s each on one H100.", "PBEsol stresses of the perfect crystal, for its lattice, in the DFT code (8 atoms): 54 s on 16 vCPUs (AMD EPYC).", "PBEsol single point, with a search for lower electronic states, in the DFT code, 3 runs (143 atoms): 20 to 22 s each on one H100.", "RPBE stresses of the perfect crystal, for its lattice, in the DFT code (8 atoms): 49 s on 16 vCPUs (AMD EPYC).", "RPBE single point, with a search for lower electronic states, in the DFT code, 3 runs (143 atoms): 20 to 44 s each on one H100.", "r²SCAN single point, with a search for lower electronic states, in the DFT code (144 atoms): 32 s on one H200.", "PBEsol single point, with a search for lower electronic states, in the DFT code (144 atoms): 21 s on one H200.", "RPBE single point, with a search for lower electronic states, in the DFT code (144 atoms): 19 s on one H200.", "r²SCAN relaxations of forms, paths and saddles in the DFT code, 21 runs (95 atoms): 166 to 1,701 s each on 8 vCPUs (AMD EPYC 9755).", "r²SCAN single point, with a search for lower electronic states, in the DFT code, 8 runs (95 to 96 atoms): 413 to 721 s each on 8 vCPUs (AMD EPYC, AMD EPYC 9755).", "PBEsol single point, with a search for lower electronic states, in the DFT code, 4 runs (95 to 96 atoms): 172 to 311 s each on 8 vCPUs (AMD EPYC, AMD EPYC 9755).", "RPBE single point, with a search for lower electronic states, in the DFT code, 4 runs (95 to 96 atoms): 156 to 252 s each on 8 vCPUs (AMD EPYC, AMD EPYC 9755)."]}